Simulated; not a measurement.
{"formula": "CaAl2O(BO3)2", "space_group": "R-3c", "property": "shifts of the vibrations at Γ with pressure", "method": {"name": "harmonic modes at Γ, from force constants by perturbation theory in r²SCAN, in cells with 2% less and more volume, with the shape and atoms relaxed", "program": "The DFT code, with our own scripts for the modes and their slopes", "known_error": "In our tests on 14 insulators without moments, half of 62 measured slopes, all under 10 cm⁻¹ per GPa, were met within 0.4, and nine in ten within 1.1."}, "notes": ["A Grüneisen parameter is −d ln ν/d ln V, and a slope is that times the frequency over the bulk modulus, both at zero pressure and 0 K.", "Under 50 cm⁻¹ neither a Grüneisen parameter nor a slope counts as a value, since a small error in the forces can change them much.", "In our tests, two codes' Grüneisen parameters differed by up to 0.15 for lines above 170 cm⁻¹, and mostly by up to 0.4 for those from 90 to 150, and none under 90 was compared. For a line near 90 cm⁻¹ that pressure softens fast, they were −5.9 and −4.4.", "Polar modes are taken at their transverse frequencies.", "The remaining notes are on the crystal's structure and ground state.", "The gap in r²SCAN is typically 20 to 30% too narrow, by our tests."], "values": {"highest_mode_slope_cm-1_per_GPa": 7.2, "highest_mode_gruneisen_parameter": 0.61, "least_gruneisen_parameter_of_modes_from_50_cm-1": -11.7, "modes": [{"frequency_cm-1": 32, "symmetry": "Eu", "allowed_in": "infrared", "gruneisen_parameter": null, "slope_cm-1_per_GPa": null, "kinetic_energy_and_motion": "O 54%, Al 18%, Ca 18%; shifts BO₃ groups"}, {"frequency_cm-1": 85, "symmetry": "Eu", "allowed_in": "infrared", "gruneisen_parameter": -11.7, "slope_cm-1_per_GPa": -9.1, "kinetic_energy_and_motion": "O 88%"}, {"frequency_cm-1": 88, "symmetry": "Eg", "allowed_in": "Raman", "gruneisen_parameter": 0.6, "slope_cm-1_per_GPa": 0.5, "kinetic_energy_and_motion": "O 65%, Al 27%"}, {"frequency_cm-1": 109, "symmetry": "Eg", "allowed_in": "Raman", "gruneisen_parameter": 1.1, "slope_cm-1_per_GPa": 1.1, "kinetic_energy_and_motion": "O 64%, Al 24%; shifts BO₃ groups"}, {"frequency_cm-1": 155, "symmetry": "Eg", "allowed_in": "Raman", "gruneisen_parameter": -1.8, "slope_cm-1_per_GPa": -2.5, "kinetic_energy_and_motion": "O 94%"}, {"frequency_cm-1": 158, "symmetry": "A2g", "allowed_in": "neither Raman nor infrared", "gruneisen_parameter": 1.9, "slope_cm-1_per_GPa": 2.7, "kinetic_energy_and_motion": "O 56%, Al 33%; shifts BO₃ groups"}, {"frequency_cm-1": 170, "symmetry": "Eu", "allowed_in": "infrared", "gruneisen_parameter": -0.63, "slope_cm-1_per_GPa": -1.0, "kinetic_energy_and_motion": "O 48%, Ca 46%"}, {"frequency_cm-1": 174, "symmetry": "A1u", "allowed_in": "neither Raman nor infrared", "gruneisen_parameter": 0.67, "slope_cm-1_per_GPa": 1.1, "kinetic_energy_and_motion": "O 51%, Ca 35%; shifts BO₃ groups"}, {"frequency_cm-1": 214, "symmetry": "Eu", "allowed_in": "infrared", "gruneisen_parameter": 1.65, "slope_cm-1_per_GPa": 3.2, "kinetic_energy_and_motion": "Ca 59%, O 37%"}, {"frequency_cm-1": 245, "symmetry": "A2u", "allowed_in": "infrared", "gruneisen_parameter": 0.53, "slope_cm-1_per_GPa": 1.2, "kinetic_energy_and_motion": "O 56%, Ca 39%"}, {"frequency_cm-1": 246, "symmetry": "A1g", "allowed_in": "Raman", "gruneisen_parameter": 0.44, "slope_cm-1_per_GPa": 1.0, "kinetic_energy_and_motion": "O 82%, B 16%; shifts BO₃ groups"}, {"frequency_cm-1": 276, "symmetry": "Eu", "allowed_in": "infrared", "gruneisen_parameter": 2.01, "slope_cm-1_per_GPa": 5.1, "kinetic_energy_and_motion": "O 49%, Ca 35%"}, {"frequency_cm-1": 278, "symmetry": "A1u", "allowed_in": "neither Raman nor infrared", "gruneisen_parameter": 0.59, "slope_cm-1_per_GPa": 1.5, "kinetic_energy_and_motion": "O 56%, Ca 41%"}, {"frequency_cm-1": 279, "symmetry": "Eg", "allowed_in": "Raman", "gruneisen_parameter": 0.24, "slope_cm-1_per_GPa": 0.6, "kinetic_energy_and_motion": "O 84%, Al 16%; turns BO₃ groups"}, {"frequency_cm-1": 305, "symmetry": "A2g", "allowed_in": "neither Raman nor infrared", "gruneisen_parameter": 0.43, "slope_cm-1_per_GPa": 1.2, "kinetic_energy_and_motion": "O 79%, Al 18%; turns BO₃ groups"}, {"frequency_cm-1": 306, "symmetry": "Eu", "allowed_in": "infrared", "gruneisen_parameter": 0.61, "slope_cm-1_per_GPa": 1.7, "kinetic_energy_and_motion": "O 75%"}, {"frequency_cm-1": 314, "symmetry": "A2u", "allowed_in": "infrared", "gruneisen_parameter": 1.4, "slope_cm-1_per_GPa": 4.0, "kinetic_energy_and_motion": "Ca 40%, O 32%, Al 28%"}, {"frequency_cm-1": 314, "symmetry": "Eg", "allowed_in": "Raman", "gruneisen_parameter": -0.08, "slope_cm-1_per_GPa": -0.2, "kinetic_energy_and_motion": "O 89%; turns BO₃ groups"}, {"frequency_cm-1": 403, "symmetry": "A1g", "allowed_in": "Raman", "gruneisen_parameter": 1.85, "slope_cm-1_per_GPa": 6.8, "kinetic_energy_and_motion": "O 83%; turns BO₃ groups"}, {"frequency_cm-1": 417, "symmetry": "A1u", "allowed_in": "neither Raman nor infrared", "gruneisen_parameter": 2.08, "slope_cm-1_per_GPa": 7.9, "kinetic_energy_and_motion": "O 57%, Ca 22%"}, {"frequency_cm-1": 472, "symmetry": "A2u", "allowed_in": "infrared", "gruneisen_parameter": 1.44, "slope_cm-1_per_GPa": 6.2, "kinetic_energy_and_motion": "O 59%, Al 24%"}, {"frequency_cm-1": 494, "symmetry": "A2g", "allowed_in": "neither Raman nor infrared", "gruneisen_parameter": 1.04, "slope_cm-1_per_GPa": 4.7, "kinetic_energy_and_motion": "O 55%, B 24%, Al 21%"}, {"frequency_cm-1": 508, "symmetry": "Eu", "allowed_in": "infrared", "gruneisen_parameter": 0.75, "slope_cm-1_per_GPa": 3.5, "kinetic_energy_and_motion": "O 48%, Al 46%"}, {"frequency_cm-1": 509, "symmetry": "Eu", "allowed_in": "infrared", "gruneisen_parameter": 0.72, "slope_cm-1_per_GPa": 3.4, "kinetic_energy_and_motion": "O 49%, Al 46%"}, {"frequency_cm-1": 514, "symmetry": "Eg", "allowed_in": "Raman", "gruneisen_parameter": 0.74, "slope_cm-1_per_GPa": 3.5, "kinetic_energy_and_motion": "O 52%, Al 43%"}, {"frequency_cm-1": 515, "symmetry": "Eg", "allowed_in": "Raman", "gruneisen_parameter": 0.72, "slope_cm-1_per_GPa": 3.4, "kinetic_energy_and_motion": "O 52%, Al 43%"}, {"frequency_cm-1": 649, "symmetry": "A1g", "allowed_in": "Raman", "gruneisen_parameter": 0.42, "slope_cm-1_per_GPa": 2.5, "kinetic_energy_and_motion": "Al 63%, B 32%"}, {"frequency_cm-1": 660, "symmetry": "A1u", "allowed_in": "neither Raman nor infrared", "gruneisen_parameter": 0.5, "slope_cm-1_per_GPa": 3.0, "kinetic_energy_and_motion": "Al 67%, B 29%"}, {"frequency_cm-1": 732, "symmetry": "A2u", "allowed_in": "infrared", "gruneisen_parameter": -0.06, "slope_cm-1_per_GPa": -0.4, "kinetic_energy_and_motion": "B 73%, O 26%; bends BO₃ groups"}, {"frequency_cm-1": 732, "symmetry": "Eu", "allowed_in": "infrared", "gruneisen_parameter": 0.87, "slope_cm-1_per_GPa": 5.8, "kinetic_energy_and_motion": "O 74%, Al 16%; bends BO₃ groups"}, {"frequency_cm-1": 733, "symmetry": "Eu", "allowed_in": "infrared", "gruneisen_parameter": 0.87, "slope_cm-1_per_GPa": 5.8, "kinetic_energy_and_motion": "O 74%, Al 16%; bends BO₃ groups"}, {"frequency_cm-1": 735, "symmetry": "Eg", "allowed_in": "Raman", "gruneisen_parameter": 0.88, "slope_cm-1_per_GPa": 5.9, "kinetic_energy_and_motion": "O 74%, Al 17%; bends BO₃ groups"}, {"frequency_cm-1": 736, "symmetry": "Eg", "allowed_in": "Raman", "gruneisen_parameter": 0.89, "slope_cm-1_per_GPa": 6.0, "kinetic_energy_and_motion": "O 74%, Al 17%; bends BO₃ groups"}, {"frequency_cm-1": 760, "symmetry": "A2g", "allowed_in": "neither Raman nor infrared", "gruneisen_parameter": 0.05, "slope_cm-1_per_GPa": 0.3, "kinetic_energy_and_motion": "B 62%, O 37%; bends BO₃ groups"}, {"frequency_cm-1": 786, "symmetry": "A1g", "allowed_in": "Raman", "gruneisen_parameter": 0.27, "slope_cm-1_per_GPa": 1.9, "kinetic_energy_and_motion": "B 43%, O 35%, Al 22%; bends BO₃ groups"}, {"frequency_cm-1": 792, "symmetry": "A1u", "allowed_in": "neither Raman nor infrared", "gruneisen_parameter": 0.29, "slope_cm-1_per_GPa": 2.1, "kinetic_energy_and_motion": "B 45%, O 36%, Al 18%; bends BO₃ groups"}, {"frequency_cm-1": 1015, "symmetry": "A2g", "allowed_in": "neither Raman nor infrared", "gruneisen_parameter": 0.48, "slope_cm-1_per_GPa": 4.4, "kinetic_energy_and_motion": "O 100%; stretches B–O symmetrically"}, {"frequency_cm-1": 1017, "symmetry": "A2u", "allowed_in": "infrared", "gruneisen_parameter": 0.47, "slope_cm-1_per_GPa": 4.4, "kinetic_energy_and_motion": "O 100%; stretches B–O symmetrically"}, {"frequency_cm-1": 1024, "symmetry": "A1g", "allowed_in": "Raman", "gruneisen_parameter": 0.49, "slope_cm-1_per_GPa": 4.5, "kinetic_energy_and_motion": "O 96%; stretches B–O symmetrically"}, {"frequency_cm-1": 1026, "symmetry": "A1u", "allowed_in": "neither Raman nor infrared", "gruneisen_parameter": 0.48, "slope_cm-1_per_GPa": 4.5, "kinetic_energy_and_motion": "O 96%; stretches B–O symmetrically"}, {"frequency_cm-1": 1105, "symmetry": "A2u", "allowed_in": "infrared", "gruneisen_parameter": 1.14, "slope_cm-1_per_GPa": 11.5, "kinetic_energy_and_motion": "O 77%, Al 22%; stretches Al–O"}, {"frequency_cm-1": 1165, "symmetry": "A2g", "allowed_in": "neither Raman nor infrared", "gruneisen_parameter": 1.04, "slope_cm-1_per_GPa": 11.1, "kinetic_energy_and_motion": "O 73%, Al 27%; stretches Al–O"}, {"frequency_cm-1": 1273, "symmetry": "Eu", "allowed_in": "infrared", "gruneisen_parameter": 0.61, "slope_cm-1_per_GPa": 7.2, "kinetic_energy_and_motion": "B 73%, O 27%; stretches B–O antisymmetrically"}, {"frequency_cm-1": 1273, "symmetry": "Eu", "allowed_in": "infrared", "gruneisen_parameter": 0.61, "slope_cm-1_per_GPa": 7.2, "kinetic_energy_and_motion": "B 73%, O 27%; stretches B–O antisymmetrically"}, {"frequency_cm-1": 1283, "symmetry": "Eg", "allowed_in": "Raman", "gruneisen_parameter": 0.61, "slope_cm-1_per_GPa": 7.2, "kinetic_energy_and_motion": "B 73%, O 27%; stretches B–O antisymmetrically"}, {"frequency_cm-1": 1284, "symmetry": "Eg", "allowed_in": "Raman", "gruneisen_parameter": 0.61, "slope_cm-1_per_GPa": 7.2, "kinetic_energy_and_motion": "B 73%, O 27%; stretches B–O antisymmetrically"}], "bulk_modulus_GPa": 109, "percent_change_of_axes_for_1_percent_of_volume": {"a": 0.28, "c": 0.43}}, "structure": {"cell": {"a": 4.821, "c": 46.675}, "sites": [["Ca", "6b", 0, 0, 0], ["Al", "12c", 0, 0, 0.2141], ["B", "12c", 0, 0, 0.1343], ["O", "6a", 0, 0, 0.25], ["O", "36f", 0.0316, 0.4032, 0.0314]], "relaxed_in": "r²SCAN", "starting_structure": "a calculated one from the Materials Project"}, "ground_state": {"method": "r²SCAN", "program": "dft", "energy_above_hull_meV_per_atom": 20, "magnetic_order": "none"}, "notes_on_the_results": {"notes": ["A separate calculation of its harmonic spectrum, by frozen waves, found no imaginary mode at its own wavevectors."]}, "run_times": {"this_property": ["r²SCAN relaxation in a fixed cell, 5 runs (24 atoms, 128 k-points): from 7 s (1 step) to 12 s (5 steps) on 16 vCPUs (AMD EPYC), summing to 45 s.", "r²SCAN DFPT Γ-point phonons with their ground state, 3 runs (24 atoms, 49 k-points): 27 to 41 s each on 16 vCPUs (AMD EPYC), summing to 98 s.", "Together these used 38 vCPU-minutes."]}}